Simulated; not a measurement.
{"formula": "BaAu2In5", "space_group": "C2/m", "property": "plasma frequency and Fermi velocity", "method": {"name": "r²SCAN", "program": "The DFT code and BoltzTraP2 26.3.1", "known_error": "In our tests on 28 metals, its plasma frequencies missed the measured ones by 13% in the median and were mostly too high, most of all in the magnets Fe and FeSn, at 1.7 and 2.6 times the measured."}, "notes": ["BoltzTraP2 interpolated the bands from 2280 irreducible k-points. The sums over the Fermi surface are at 300 K, without spin–orbit coupling. The plasma frequency is Drude's, unscreened. All electrons are taken to have one mean free path λ, which isn't calculated. Correlations that make electrons heavier are left out."], "values": {"plasma_frequency_eV": 4.51, "rms_fermi_velocity_1e5_m_per_s": 7.68, "resistivity_times_mean_free_path_1e-16_ohm_m2": 19.4, "lowest_plasma_frequency_eV": 4.0, "highest_plasma_frequency_eV": 5.08, "resistivity_times_mean_free_path_along_best_axis_1e-16_ohm_m2": 15.6, "resistivity_times_mean_free_path_along_worst_axis_1e-16_ohm_m2": 23.7}, "structure": {"cell": {"a": 11.906, "b": 8.133, "c": 4.567, "beta": 111.76}, "sites": [["Ba", "2a", 0, 0, 0], ["Au", "4i", 0.25, 0, 0.738], ["In", "2b", 0, 0.5, 0], ["In", "8j", 0.1477, 0.309, 0.6533]], "relaxed_in": "r²SCAN", "starting_structure": "a calculated one from the Alexandria database"}, "ground_state": {"method": "r²SCAN", "program": "dft", "energy_above_hull_meV_per_atom": 31, "magnetic_order": "none"}, "notes_on_the_results": {"notes": ["The plasma frequency is 5.08 eV along c, 4.37 normal to the bc plane and 4.00 along b, with a root mean square of 4.51. On their own k-mesh, these sums have 0.34 states per eV and atom at the Fermi level.", "The resistivity times λ is 15.6 × 10⁻¹⁶ Ω m² along c, 20.7 normal to the bc plane and 23.7 along b, with a harmonic mean of 19.4."]}, "run_times": {"this_property": ["r²SCAN single point with band energies, 8 runs (8 atoms, 224 k-points): from 12 s (bands at 110 k-points) to 42 s (bands at 1,140 k-points) on 16 vCPUs (AMD EPYC), summing to 3.3 min.", "BoltzTraP2, band interpolation and Boltzmann transport, 4 runs (8 atoms, 4 bands): from 5 s (110 irreducible k-points) to 31 s (2,280 irreducible k-points) on 4 vCPUs (AMD EPYC), summing to 52 s.", "Together these used 57 vCPU-minutes."]}}